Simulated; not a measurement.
{"formula": "C12H16N2O4", "space_group": "P-1", "property": "relaxed structure and formation energy", "method": {"name": "r²SCAN+rVV10", "program": "dft", "known_error": "On molecular and organic crystals with hydrogen in our tests, none with a Hubbard U, it put 14 formation energies 0.1 eV per atom below their measured enthalpies, and made volumes 5% too small, on average. Its competing phases and elements may have used any of our builds. Put on one zero, their energies agreed within 0.13 meV per atom in nine of ten, but about one magnetic run in fifty ended in another state."}, "notes": ["The hull is built from a list of measured and predicted phases of these elements, in the same method. Most of those were relaxed by a learned potential and then loosely by DFT, which in a few left the potential's cell as it was.", "The formation energy leaves out zero-point energy, which matters with so much hydrogen, and in our tests those of compounds rich in N–H bonds lay 0.06 to 0.19 eV per atom below their measured enthalpies.", "The cohesive energy is relative to free atoms, and not to free molecules.", "An organic compound can lie far above the hull and still keep, since its bonds change only over high barriers.", "The groups are judged by their atoms' distances, and leave out bonds to metals.", "A label such as C1 counts that element's sites, in the structure's order.", "The formation energy is relative to graphite, H₂ molecules, O₂ molecules and N₂ molecules.", "Our list of phases has no other structure of this formula, so none was compared."], "caution": "Some of these results are doubtful; see the notes after them.", "values": {"formation_energy_eV_per_atom": -0.213, "energy_above_hull_meV_per_atom": 272, "cohesive_energy_eV_per_atom": 4.65, "band_gap_eV": 1.74, "gap_is_direct": false, "least_direct_gap_eV": 1.79, "density_g_per_cm3": 1.45, "volume_Å3_per_atom": 8.52, "magnetic_order": "none", "covalent_groups_of_non_metals_per_formula_unit": {"C12H16N2O4": 1}, "dimensions_of_bonding": 0, "is_polar": false, "nearest_neighbours_Å": {"H–N": 1.02, "C–H": 1.08, "O–N": 1.24, "C–N": 1.35, "C–O": 1.37}, "neighbours": {"C1, C3 and C4": "1 H at 1.08 Å and 2 C at 1.37 to 1.41 Å (C–C–C 119 to 121°)", "C2 and C7": "2 C at 1.40 to 1.42 Å and 1 N at 1.35 to 1.42 Å", "C5": "1 O at 1.37 Å and 2 C at 1.37 and 1.42 Å", "C6 and C8": "2 H at 1.09 to 1.10 Å (107° apart) and 2 C at 1.51 to 1.53 Å (C–C–C 113 to 114°)", "C9": "3 H at 1.09 Å and 1 C at 1.53 Å", "C10": "2 H at 1.10 Å (109° apart), 1 O at 1.44 Å and 1 C at 1.51 Å (O–C–C 108°)", "C11": "2 H at 1.09 and 1.10 Å (108° apart), 1 N at 1.44 Å and 1 C at 1.51 Å (N–C–C 110°)", "C12": "1 H at 1.09 Å, 2 O at 1.40 and 1.43 Å and 1 C at 1.51 Å", "H1, H2, H3, H4, H5, H6, H7, H8, H9, H10, H12, H13, H14, H15 and H16": "1 C at 1.08 to 1.10 Å", "H11": "1 N at 1.02 Å, facing 1 O at 1.91 Å (N–H···O 160°)", "O1 and O2": "1 N at 1.24 Å", "O3 and O4": "2 C at 1.37 to 1.44 Å (114 to 115° apart)", "N1": "2 O at 1.24 Å (122° apart) and 1 C at 1.42 Å", "N2": "1 H at 1.02 Å and 2 C at 1.35 and 1.44 Å (C–N–C 121°)"}, "lowest_mixture_of_other_formulas": [{"formula": "NH3·H2O", "space_group": "Pbca", "share_of_atoms": 0.412, "formation_energy_eV_per_atom": -0.675}, {"formula": "C", "share_of_atoms": 0.338}, {"formula": "H2O", "space_group": "R-3", "share_of_atoms": 0.176, "formation_energy_eV_per_atom": -1.067, "structure_is_from": "the Materials Project"}, {"formula": "CH4", "space_group": "I-43m", "share_of_atoms": 0.073, "formation_energy_eV_per_atom": -0.258, "structure_is_from": "the Materials Project"}], "energy_above_that_mixture_meV_per_atom": 272}, "structure": {"cell": {"a": 8.086, "b": 8.512, "c": 9.81, "alpha": 63.95, "beta": 87.32, "gamma": 73.54}, "sites": [["C", "2i", 0.0236, 0.2114, 0.4703], ["C", "2i", 0.054, 0.3175, 0.3208], ["C", "2i", 0.0461, 0.5007, 0.7622], ["C", "2i", 0.1064, 0.7123, 0.4625], ["C", "2i", 0.1727, 0.4239, 0.6931], ["C", "2i", 0.2027, 0.806, 0.8876], ["C", "2i", 0.2056, 0.5275, 0.541], ["C", "2i", 0.2611, 0.7369, 0.0551], ["C", "2i", 0.3369, 0.7247, 0.8035], ["C", "2i", 0.4055, 0.8065, 0.0764], ["C", "2i", 0.427, 0.2576, 0.5547], ["C", "2i", 0.4355, 0.1955, 0.7251], ["H", "2i", 0.0271, 0.4226, 0.8801], ["H", "2i", 0.1018, 0.0706, 0.5309], ["H", "2i", 0.084, 0.7704, 0.8831], ["H", "2i", 0.1337, 0.7927, 0.3475], ["H", "2i", 0.1512, 0.7801, 0.1131], ["H", "2i", 0.1686, 0.9558, 0.8304], ["H", "2i", 0.2857, 0.7697, 0.687], ["H", "2i", 0.3031, 0.587, 0.1099], ["H", "2i", 0.3712, 0.5753, 0.8609], ["H", "2i", 0.3601, 0.9556, 0.0335], ["H", "2i", 0.3711, 0.5313, 0.3778], ["H", "2i", 0.3674, 0.1717, 0.5291], ["H", "2i", 0.4559, 0.7635, 0.7976], ["H", "2i", 0.4421, 0.763, 0.4807], ["H", "2i", 0.4818, 0.0469, 0.7867], ["H", "2i", 0.4812, 0.2298, 0.9812], ["O", "2i", 0.2079, 0.3285, 0.1154], ["O", "2i", 0.2776, 0.0775, 0.3271], ["O", "2i", 0.2663, 0.2441, 0.773], ["O", "2i", 0.4551, 0.7258, 0.2373], ["N", "2i", 0.1867, 0.2375, 0.2505], ["N", "2i", 0.3305, 0.4488, 0.4757]], "relaxed_in": "r²SCAN+rVV10", "before_relaxation": {"source": "a measured one from the Crystallography Open Database", "space_group": "P-1", "cell": {"a": 8.418, "b": 8.861, "c": 9.944, "alpha": 64.89, "beta": 88.07, "gamma": 71.11}, "sites": [["C", "2i", 0.0149, 0.227, 0.4637], ["C", "2i", 0.0413, 0.3318, 0.3208], ["C", "2i", 0.0595, 0.4914, 0.757], ["C", "2i", 0.1117, 0.7, 0.4693], ["C", "2i", 0.1859, 0.4189, 0.6889], ["C", "2i", 0.2024, 0.8205, 0.8867], ["C", "2i", 0.2141, 0.5212, 0.5422], ["C", "2i", 0.2618, 0.7476, 0.0531], ["C", "2i", 0.3274, 0.7433, 0.8035], ["C", "2i", 0.4014, 0.8049, 0.0805], ["C", "2i", 0.4361, 0.2584, 0.5532], ["C", "2i", 0.4489, 0.196, 0.7209], ["H", "2i", 0.0417, 0.4234, 0.8535], ["H", "2i", 0.083, 0.108, 0.513], ["H", "2i", 0.0988, 0.7982, 0.8774], ["H", "2i", 0.133, 0.771, 0.372], ["H", "2i", 0.1666, 0.787, 0.1024], ["H", "2i", 0.1762, 0.948, 0.8403], ["H", "2i", 0.2787, 0.7902, 0.7019], ["H", "2i", 0.3004, 0.6191, 0.0976], ["H", "2i", 0.357, 0.6167, 0.8502], ["H", "2i", 0.362, 0.934, 0.04], ["H", "2i", 0.369, 0.508, 0.403], ["H", "2i", 0.387, 0.184, 0.5319], ["H", "2i", 0.427, 0.7734, 0.8045], ["H", "2i", 0.448, 0.764, 0.4782], ["H", "2i", 0.4922, 0.07, 0.7706], ["H", "2i", 0.498, 0.231, 0.969], ["O", "2i", 0.1962, 0.3466, 0.1226], ["O", "2i", 0.2604, 0.0983, 0.3194], ["O", "2i", 0.2842, 0.2429, 0.7668], ["O", "2i", 0.4492, 0.7285, 0.2393], ["N", "2i", 0.1739, 0.2546, 0.2498], ["N", "2i", 0.3386, 0.4443, 0.4772]]}}, "measured": ["Measured at 298 K: a = 8.418 Å, b = 8.861 Å, c = 9.944 Å, α = 64.89°, β = 88.07° and γ = 71.11° (Bodipati and Peddinti, Organic & biomolecular chemistry, 2012; COD 7152226). The relaxed volume is 8.2% smaller. In the measured cell, the relaxed fractional coordinates put every atom but H within 0.20 Å of its measured place, and every H within 0.32 Å. A measured place of H is often rough, above all where it was found with X-rays, which hardly see H and put it too near the atom that it is bonded to."], "notes_on_the_results": {"notes": ["DFT reaches this structure both by itself and after a learned potential has taken the relaxation's first steps. No distortion of lower symmetry was looked for, except any that an order of spins or orbitals brings, so the crystal may be unstable against one.", "Its volume ends 8% smaller than in the measured structure from which it began. The calculation leaves out thermal and zero-point expansion.", "The strongest bonds, judged by their lengths, form separate C₁₂H₁₆O₄N₂ groups, and the shortest contact between those is H–O at 1.91 Å. Between atoms other than H it is O–N at 2.89 Å.", "No moments survive from a start with parallel spins.", "The band gap is indirect, from Γ to a point near k = (−0.33, 0.33, 0.47). The least direct gap lies at the zone-boundary point k = (0, 0.5, 0.5). Here k is in the reciprocal axes of the conventional cell.", "In our tests on crystals of molecules, so narrow a gap in r²SCAN+rVV10 was typically 25 to 40% narrower than HSE06's, which may itself be too narrow."]}, "run_times": {"relaxation_and_ground_state": ["The learned potential PET-MAD, first guess at the structure, which DFT may not use (68 atoms): 58 s on 4 vCPUs (AMD EPYC).", "r²SCAN+rVV10 single point, 2 runs (68 atoms, 18 k-points, spin-polarised): 14 to 20 s each on 16 vCPUs (Intel Xeon).", "r²SCAN+rVV10 relaxation, 5 runs (68 atoms): from 12 s (12 k-points, 2 steps) to 42 s (18 k-points, 14 steps) on 16 vCPUs (Intel Xeon), summing to 2.0 min.", "r²SCAN+rVV10 single point with band energies, 3 runs (68 atoms, 18 k-points): from 17 s (bands at 30 k-points) to 42 s (bands at 97 k-points) on 16 vCPUs (Intel Xeon), summing to 97 s.", "Together these used 70 vCPU-minutes."]}}